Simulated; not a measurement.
{"formula": "Cu2CdSiSe2S2", "space_group": "Fmm2", "property": "band gap", "method": {"name": "HSE06, without phonons or spin–orbit coupling, but for the values that name the coupling", "program": "dft", "known_error": "In our tests on 80 compounds of Cu or Ag, HSE06 missed the measured gap by 0.35 eV on average, and was usually too narrow."}, "structure": {"cell": {"a": 7.89, "b": 7.926, "c": 10.578}, "sites": [["Cu", "8b", 0.25, 0.25, 0], ["Cd", "4a", 0, 0, 0.2286], ["Si", "4a", 0, 0, 0.7305], ["Se", "8c", 0, 0.2241, 0.8669], ["S", "8d", 0.2169, 0, 0.6061]], "relaxed_in": "r²SCAN", "starting_structure": "a calculated one from the Open Quantum Materials Database"}, "values": {"band_gap_eV": 1.9, "gap_type": "direct", "valence_top_at": "Γ", "conduction_bottom_at": "Γ", "least_direct_gap_eV": 1.9, "band_gap_with_spin_orbit_eV": 1.89}, "ground_state": {"method": "r²SCAN", "program": "dft", "energy_above_hull_meV_per_atom": 15, "band_gap_eV": 1.1, "magnetic_order": "none"}, "notes_on_the_results": {"notes": ["The gap with spin–orbit coupling is HSE06's, less the 0.01 eV that the coupling takes from the gap in r²SCAN on this structure."]}, "run_times": {"this_property": ["HSE06 single point with band energies (8 atoms, 5×5×5 k-mesh, bands at 3 k-points): 41 s on 16 vCPUs (AMD EPYC).", "r²SCAN+SOC single point with band energies (8 atoms, 4×4×4 k-mesh, with a search for the band edges over many further k-points): 24 s on 16 vCPUs (AMD EPYC).", "Together these used 17 vCPU-minutes.", "Of these, the runs added for a study of the band edges with spin–orbit coupling (methods run: r²SCAN+SOC) used 6.4 vCPU-minutes.", "A calculation may also rest on runs that weren't added for it."]}}